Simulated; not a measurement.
{"formula": "KCuUS3", "space_group": "Cmcm", "property": "lattice thermal conductivity", "of": {"temperature_K": 300}, "method": {"name": "the phonons' Boltzmann equation with three-phonon, four-phonon and isotope scattering but none by spins, and wave-like tunnelling between branches, on forces from r²SCAN", "program": "The DFT code, phono3py 4.13 and FourPhonon 1.3, with our own scripts for the force constants", "known_error": "Our test against measurement left out runs that failed such a check."}, "notes": ["The forces are those of the ferromagnetic state that was calculated, at 0 K. Heat that the spins carry is left out, and so is their scattering of phonons. That scattering would lower the lattice's part, above all where the spins are disordered. In our test at 300 K, MnF₂, MnO and MnTe, and NiO and Fe₂O₃ with a U, came out at 0.7 to 1.4 times their measured conductivities, but Cr₂O₃ at 3.4 times.", "An element's sites are numbered in the order in which the structure lists them.", "Wavevectors q are in the reciprocal axes of the conventional cell. After ≡ comes the shortest equivalent one.", "The vibrations are calculated without spin–orbit coupling, which can shift them with such heavy atoms.", "The remaining notes are on the crystal's structure and ground state.", "A partly filled 5f shell has several states in r²SCAN, and a calculation can end in one that is up to 0.1 eV per atom above the lowest, with another gap and another ranking of the magnetic orders.", "The ground state's moments on uranium are the spins alone, without the orbital moments that spin–orbit coupling brings. The real moments on uranium, and their order, may be quite different, or they may vanish.", "r²SCAN puts the filled 5f levels of uranium too high and the empty ones too low, so the real gap may be much wider than r²SCAN's.", "With spin–orbit coupling a gap in r²SCAN is usually too narrow, so it needn't be nearer the real one than the gap without.", "r²SCAN can choose the wrong magnetic order, or give one to a crystal that really has none."], "caution": "Some of these results are doubtful; see the notes after them.", "values": {"conductivity_W_per_m_K": null}, "structure": {"cell": {"a": 3.978, "b": 13.945, "c": 10.383}, "sites": [["K", "4c", 0, 0.2572, 0.25], ["Cu", "4c", 0, 0.5341, 0.25], ["U", "4a", 0, 0, 0], ["S", "4c", 0, 0.9396, 0.25], ["S", "8f", 0, 0.3754, 0.5659]], "relaxed_in": "r²SCAN", "starting_structure": "a measured one from the Crystallography Open Database"}, "ground_state": {"method": "r²SCAN", "program": "dft", "energy_above_hull_meV_per_atom": 0, "magnetic_order": "ferromagnetic", "kind_of_order_is_decided_in_this_method": false}, "notes_on_the_results": {"notes": ["The conductivity isn't settled, since the fitted force constants miss the harmonic forces by 5.5%, where the limit is 5%. That is a failure of the fit, which in a magnet or a metal can come of the electrons changing their state as the atoms move.", "The solution itself came to 2.54 W/(m K), as a mean over directions. That and the figures below may be far off, and count as no values. The force constants were fitted to the forces in 118 randomly displaced supercells, with Born charges found by perturbation theory with PBEsol+U, on the crystal as relaxed in that, with a U of 4 eV on uranium.", "By direction, the solution came to 3.80 W/(m K) along a, 0.72 along b and 3.11 along c.", "The heat capacity is 1.62 MJ/(m³ K). In displacements as large as classical thermal motion's, the cubic forces are 24% of the harmonic ones. The strongest bonds set that figure, which says little of a loosely held atom. Over all the modes, most of which carry little heat, the phonons' widths are on average 3.0% of their frequencies. Four-phonon collisions make 12% of the scattering of those that carry the heat.", "Half of the heat is carried by phonons below 45 cm⁻¹, and nine tenths below 85, in a spectrum that reaches 313 and whose widest gap runs from 145 to 169. Half is carried by free paths of over 33 nm, in modes that hold 1.2% of the heat capacity. Half is carried by phonons that are faster than 2.3 km/s, and half by those that live longer than 13 ps. These medians follow whichever modes still carry the heat, so more scattering can raise them. Those figures are of the mean over directions. In the worst one, half of the heat is carried by modes that hold 0.17% of the heat capacity, and the carriers' velocities have a median component that way of 1.2 km/s, and their lifetimes a median of 24 ps. In the best, those are 0.83%, 2.0 km/s and 13 ps.", "By frequency, 46% of the heat is carried below 40 cm⁻¹, and from there, in steps of 20 cm⁻¹, the shares are 28, 15, 6 and 2%, with 4% above 120. By branch, counted from the lowest at each wavevector, the first 6 carry 17, 17, 26, 14, 13 and 1%, and the other 30 together 11%.", "These are the 8 modes with the largest shares of the heat on this mesh of 750 wavevectors, each with its number of equivalent wavevectors, its frequency, speed and lifetime, and their joint share: branch 3 at q = (0, 1/5, 1/5), ×4, 31 cm⁻¹, 4.3 km/s, 30 ps, 3.0%; branch 3 at q = (1/15, 0, 0), ×2, 25 cm⁻¹, 4.3 km/s, 54 ps, 3.0%; branch 3 at q = (1/15, 1/5, 1/5), ×8, 37 cm⁻¹, 3.8 km/s, 18 ps, 2.5%; branch 3 at q = (0, 0, 1/5), ×2, 31 cm⁻¹, 4.5 km/s, 33 ps, 2.4%; branch 3 at q = (1/15, 0, 1/5), ×4, 36 cm⁻¹, 4.1 km/s, 22 ps, 2.0%; branch 4 at q = (2/15, 1/5, 1/5), ×8, 53 cm⁻¹, 3.6 km/s, 19 ps, 1.8%; branch 2 at q = (1/15, 0, 1/5), ×4, 26 cm⁻¹, 3.0 km/s, 37 ps, 1.7%; branch 2 at q = (1/15, 1/5, 1/5), ×8, 27 cm⁻¹, 2.7 km/s, 20 ps, 1.4%. The modes nearest Γ also stand for the longer waves that the mesh misses, so their shares, and those of the lowest frequencies, depend on the mesh.", "It would be 17% higher without four-phonon scattering, the same with one isotope of each element, and 2% lower by relaxation times, which treat every collision as resisting the flow. Tunnelling between modes gives 4% of it, or 0.11 W/(m K), which is left out of the shares of the heat above. Our own correction for the longest sound waves, which phono3py's mesh samples poorly, gives 10% of the conductivity. In grains of 100 nm, whose walls scatter every phonon, it is 1.84 W/(m K), or 72% as much. That includes 0.11 W/(m K) of tunnelling, which was calculated again with the walls' scattering added to the modes' widths. Of the heat in those grains, tunnelling aside, half is carried below 51 cm⁻¹ and nine tenths below 95, and the lowest three branches carry 55%. With tunnelling, the conductivity within such a grain is 2.80 W/(m K) along a, 0.52 along b and 2.19 along c. Tunnelling isn't calculated again for the mean values without four-phonon scattering and with one isotope of each element, but is held at 0.11 W/(m K).", "By the fitted force constants, the lowest optical mode at Γ is 50 cm⁻¹, with 68% of its kinetic energy on U, 16% on K and 16% on S (14% on S2); and the lowest mode of the waves that double the cell, at the zone-boundary point q = (1, 0, 0) ≡ (0, 1, 0), is 18 cm⁻¹, moving the atoms mostly along c, with 55% of its kinetic energy on U, 23% on S (17% on S2) and 14% on Cu. Under 40 cm⁻¹ the fit can be off by tens of cm⁻¹, and can hide a weak instability. A mode can be low because its atoms are heavy, so these shares needn't show which atom is held most loosely.", "Its harmonic spectrum, by frozen waves, isn't settled, since shifts of the atoms by about 0.003 Å changed the energy or the moments by more than harmonic forces allow. So its stability isn't known, and the same may have spoilt the numbers here.", "The remaining notes are on the crystal's structure and ground state.", "The magnetic order is undecided, since the states that were compared may fill their orbitals differently."]}, "run_times": {"this_property": ["Drawing of randomly displaced supercells: 1 s on 4 vCPUs (Intel Xeon).", "r²SCAN single point, 122 runs (spin-polarised): from 69 s (36 atoms, 3×3×3 k-mesh) to 20 min (60 atoms, 28 k-points) on 16 vCPUs, summing to 8.8 h.", "PBEsol+U single point, 5 runs (12 atoms, spin-polarised): from 18 s (20 k-points, light settings) to 60 s (48 k-points) on 4 vCPUs (AMD EPYC), summing to 3.0 min.", "PBEsol+U single point (12 atoms, 40 k-points, spin-polarised): 84 s on 16 vCPUs (AMD EPYC).", "PBEsol+U search for the lowest filling of the orbitals, 3 runs (12 atoms, 12 k-points, spin-polarised, light settings): 24 s to 2.6 min each on 4 vCPUs (AMD EPYC), summing to 5.0 min.", "PBEsol+U relaxation (12 atoms, 48 k-points, spin-polarised, 7 steps): 5.5 min on 4 vCPUs (AMD EPYC).", "PBEsol+U relaxation, 3 runs (12 atoms, spin-polarised): from 64 s (40 k-points, 4 steps) to 88 s (150 k-points, 2 steps) on 16 vCPUs (AMD EPYC), summing to 3.9 min.", "PBEsol+U single point, with its SCF unconverged (12 atoms, 40 k-points, spin-polarised): 1.7 min on 4 vCPUs (AMD EPYC).", "PBEsol+U single point with band energies, 3 runs (12 atoms, 150 k-points, spin-polarised): from 29 s (bands at 30 k-points) to 53 s (bands at 105 k-points) on 16 vCPUs, summing to 1.9 min.", "PBEsol+U DFPT permittivity and Born charges with their ground state (12 atoms, 56 k-points, 240-point k-mesh for the field's response in a reduced basis, spin-polarised): 4.4 min on 16 vCPUs (AMD EPYC).", "phono3py and FourPhonon, phonon Boltzmann transport with three-phonon scattering and randomly sampled four-phonon processes, after a fit of force constants to given forces (12 atoms, 750 three-phonon q-points): 3.4 min on 16 vCPUs (Intel Xeon).", "Together these used 145 vCPU-hours."]}}